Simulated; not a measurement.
{"formula": "AlP3", "space_group": "R-3m", "property": "relaxed structure and formation energy", "method": {"name": "r²SCAN", "program": "dft", "known_error": "On compounds other than oxides and halides in our tests, it missed measured formation enthalpies by 0.06 eV per atom and volumes by 1.6% on average. Its competing phases and elements may have used any of our builds. Put on one zero, their energies agreed within 0.13 meV per atom in nine of ten, but about one magnetic run in fifty ended in another state."}, "notes": ["A learned potential took the relaxation's first steps, and DFT finished it. No distortion of lower symmetry was looked for, except any that an order of spins or orbitals brings, so the crystal may be unstable against one.", "The hull is built from a list of measured and predicted phases of these elements, in the same method. Most of those were relaxed by a learned potential and then loosely by DFT, which in a few left the potential's cell as it was.", "The states at the Fermi level are averaged over about 0.1 eV.", "The formation energy is relative to fcc Al and black P (measured enthalpies usually start from red P or else from white P, which lies higher).", "Our list of phases has no other structure of this formula, so none was compared."], "structure": {"cell": {"a": 7.141, "c": 9.307}, "sites": [["Al", "6c", 0, 0, 0.2353], ["P", "18h", 0.1557, 0.8443, 0.5574]], "relaxed_in": "r²SCAN", "before_relaxation": {"source": "a calculated one from the Alexandria database", "space_group": "R-3m", "cell": {"a": 7.152, "c": 9.261}, "sites": [["Al", "6c", 0, 0, 0.236], ["P", "18h", 0.1562, 0.8438, 0.5588]]}}, "values": {"formation_energy_eV_per_atom": -0.237, "energy_above_hull_meV_per_atom": 135, "cohesive_energy_eV_per_atom": 3.67, "band_gap_eV": 0.0, "states_at_fermi_level_per_eV_per_atom": 0.03, "unenhanced_sommerfeld_coefficient_mJ_per_K2_per_mol_of_atoms": 0.08, "density_g_per_cm3": 2.91, "volume_Å3_per_atom": 17.12, "magnetic_order": "none", "dimensions_of_bonding": 3, "is_polar": false, "nearest_neighbours_Å": {"P–P": 2.2, "Al–P": 2.49}, "neighbours": {"Al": "6 P (3 at 2.49 and 3 at 2.73 Å) [AlP₆ octahedron, angles 75 to 100°]", "P": "2 P at 2.20 Å (98° apart) and 2 Al at 2.49 and 2.73 Å"}, "lowest_mixture_of_other_formulas": [{"formula": "AlP", "space_group": "F-43m", "share_of_atoms": 0.5, "formation_energy_eV_per_atom": -0.746, "structure_is_from": "the Materials Project"}, {"formula": "P", "share_of_atoms": 0.5}], "energy_above_that_mixture_meV_per_atom": 135}, "notes_on_the_results": {"notes": ["Through its 6 P, Al shares corners with 6 Al (Al–P–Al 163°).", "The relaxed crystal is itself among the listed phases, one built by analogy with a form of InP₃.", "No moments survive from a start with parallel spins.", "It has no gap, as the valence and conduction bands overlap, by at least 0.45 eV."]}, "run_times": {"relaxation_and_ground_state": ["The learned potential PET-MAD, first guess at the structure, which DFT may not use (8 atoms): 18 s on 4 vCPUs (AMD EPYC).", "r²SCAN single point, 4 runs (8 atoms): from 6 s (686 k-points) to 11 s (256 k-points, spin-polarised, light settings) on 4 vCPUs, summing to 30 s.", "r²SCAN relaxation (8 atoms, 128 k-points, 6 steps): 6 s on 4 vCPUs (AMD EPYC).", "r²SCAN relaxation (8 atoms, 7×7×7 k-mesh, 5 steps): 4 s on 16 vCPUs (AMD EPYC).", "r²SCAN single point with band energies, 2 runs (8 atoms, 500 k-points): 5 s (bands at 182 k-points) and 15 s (bands at 664 k-points) on 16 vCPUs.", "r²SCAN single point with band energies (8 atoms, 500 k-points, bands at 26 k-points): 6 s on 4 vCPUs (AMD EPYC).", "Together these used 10 vCPU-minutes."]}}